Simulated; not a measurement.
{"material": "amorphous SiO₂/largely crystalline HfO₂ with an oxide layer of 75% Sc and 25% Bi", "family": "dipole layers between amorphous silica and largely crystalline hafnia", "design": {"dopant": "Bi", "codopant": "Sc", "share": 75}, "added_cations_1e14_per_cm2": {"Bi": 1.81, "Sc": 5.44}, "method": "Learned potentials made this structure. NEP89 quenched the two films, and PET-MAD relaxed them, and then, with every mass set to 25 u, melted the middle of the stack at 5000 K, held it at 3200 K for 4.5 ps, cooled it to 1400 K in 9 ps and then to 100 K, and relaxed it. r²SCAN at 500 eV (PAW, Γ point, dipole correction) then relaxed it for up to 12 steps, towards 0.12 eV/Å. Atoms tagged 0 stayed where the potentials put them, and those tagged 2 moved as one body. The undoped stacks' and crystalline oxides' values were calculated beforehand in the DFT code, with the same PAW files. A threshold shift is the vacuum step of a blank, which is the same stack with a layer of HfO₂, less this stack's.", "check_against_measurements": "This method missed its check: for six elements, differences between mean shifts were 0.32 V off, where 0.25 was allowed and predicting no change gives 0.44. That supports a large change's direction, and not its size. The other quantities are unchecked. No measured shift was compared for Bi. Measured with Sc alone, in other stacks: −0.05 V for a whole film of its oxide, with fixed charge taken out (Adachi et al., ECS Transactions 11(4), 157, 2007).", "limits": "There is no silicon channel, gate metal or fixed charge, and the layer was put at the interface by hand. The potentials have no explicit long-range electrostatics. PET-MAD's energies favour large dipoles more than r²SCAN's do, so it probably exaggerates differences between layers. The slab's free faces can set its gap. The melt's height is fixed by an assumed volume for each oxide, which the added thickness mostly repeats.", "note": "This is one small glass. Its step scatters from glass to glass by 0.6 to 1.2 V, depending on the layer, so only the mean of many is a prediction. A state's shares are as the DFT code divides it among the atoms, and another division would give other shares.", "zero_of_the_shifts": "The blank only adds HfO₂ to HfO₂, which should shift nothing, yet its vacuum step lies 0.26 ± 0.05 V from that of the stack with no layer, for an unknown cause. So the zero of these shifts is unsure by about that much, and those from the blank were mostly more negative than the measured ones.", "threshold_shift_of_all_cells_V": {"mean": -0.292, "standard_error": 0.066, "cells": 126, "mean_from_the_stack_with_no_layer": -0.022}, "r2SCAN": {"vacuum_step_hafnia_less_silica_eV": -1.381, "slab_gap_eV": 4.087, "highest_filled_state_shares": {"Si": 0.02, "O": 0.94, "Hf": 0.0, "Sc": 0.03, "Bi": 0.0}, "lowest_empty_state_shares": {"Si": 0.0, "O": 0.39, "Hf": 0.57, "Sc": 0.02, "Bi": 0.01}, "threshold_shift_V": -0.015, "largest_force_left_eV_per_angstrom": 0.077, "dopants": {"Bi": {"effective_coordination_number": 3.11, "oxygen_bond_angstrom": 2.13, "share_of_its_oxygens_on_Si": 0.57, "share_of_its_oxygens_on_Hf": 0.29}, "Sc": {"effective_coordination_number": 5.16, "oxygen_bond_angstrom": 2.091, "share_of_its_oxygens_on_Si": 0.44, "share_of_its_oxygens_on_Hf": 0.6}}, "Si_O_Si_bridges": 41, "oxygens_on_one_Si": 14, "O_O_bonds": 0}, "structure_from_the_learned_potentials": {"cell_angstrom": [10.5, 10.5, 29.0], "elements": "Si O O Si O O O O O O O O O O Si O O O O Si O Si O Si O O O Si O O Si O Si Si O O O O O Si O O Si Si Si Si Si O O O O O O Si Si O O O Si Si Si Si O O O O O O Si Si O O O O Hf O O Hf Hf O O Hf O O O O O Hf Hf O O Hf Hf O O Hf O O O O O Hf O O O Hf Hf Hf O O Hf O O O Hf O O O O O O O O Hf O Hf Hf Hf Hf O O O O O O O O Hf Hf Hf Hf O O O O O O Sc O O Sc Bi O Sc Sc Sc O O O Bi Sc O O O", "tags": "10011111001101001000000010101101100110010001010000011001001111001111100122122122222111111222112121112121222112121222112211221121211122121222111111111111111111111111", "positions_angstrom": [[5.819, 5.503, 10.009], [6.033, 1.217, 6.428], [3.886, 8.082, 8.744], [4.45, 5.894, 12.689], [0.133, 1.82, 11.53], [0.237, 9.463, 13.643], [0.177, 0.497, 9.358], [5.127, 7.406, 12.633], [4.447, 2.524, 8.155], [1.002, 2.716, 5.391], [2.888, 5.894, 12.979], [5.202, 5.066, 13.895], [8.086, 0.843, 8.114], [1.499, 7.603, 9.877], [3.244, 1.565, 8.684], [6.092, 9.52, 7.96], [0.362, 6.661, 12.258], [9.304, 9.105, 8.163], [6.905, 5.936, 6.157], [1.547, 9.244, 5.995], [5.449, 5.414, 8.407], [9.769, 4.477, 8.624], [0.288, 3.91, 7.524], [2.596, 6.413, 6.118], [7.06, 9.249, 12.108], [10.462, 9.365, 5.716], [8.428, 10.179, 10.367], [6.982, 0.121, 7.13], [0.007, 5.373, 9.806], [4.655, 5.302, 11.14], [2.14, 1.703, 6.006], [6.812, 4.261, 10.308], [6.53, 7.67, 11.88], [4.805, 9.402, 8.931], [7.857, 9.764, 6.062], [7.045, 1.651, 10.941], [2.853, 9.119, 13.762], [8.753, 5.523, 7.934], [1.642, 5.239, 5.52], [4.367, 1.326, 16.616], [5.622, 3.816, 6.255], [9.032, 7.354, 6.099], [8.516, 5.862, 6.37], [10.045, 2.831, 12.641], [4.952, 2.414, 6.604], [1.11, 0.927, 10.629], [9.152, 8.893, 6.528], [4.192, 6.049, 6.098], [2.104, 0.169, 5.454], [2.278, 7.878, 5.413], [9.487, 4.816, 5.509], [2.47, 1.735, 10.115], [1.651, 10.225, 11.574], [5.515, 5.344, 6.771], [2.284, 7.912, 8.495], [5.523, 9.93, 10.328], [2.138, 6.531, 7.673], [2.01, 1.713, 7.642], [9.193, 10.469, 8.992], [1.71, 10.123, 13.241], [0.228, 6.81, 10.588], [7.881, 3.105, 10.615], [3.814, 0.082, 8.522], [1.738, 9.137, 7.599], [8.953, 3.23, 9.356], [8.734, 3.516, 11.937], [6.428, 7.012, 10.37], [1.7, 9.874, 16.098], [6.953, 10.477, 10.926], [0.465, 4.179, 5.934], [3.65, 2.209, 5.656], [2.389, 4.262, 15.093], [7.393, 10.141, 23.542], [2.145, 3.13, 23.56], [9.688, 8.512, 19.514], [2.146, 10.135, 23.548], [4.589, 6.627, 23.609], [4.08, 8.251, 19.498], [6.018, 3.13, 22.068], [9.833, 3.134, 23.606], [7.393, 3.137, 23.536], [0.773, 10.135, 22.076], [9.834, 6.637, 23.6], [3.231, 3.085, 19.774], [9.49, 7.832, 10.65], [0.011, 8.871, 17.742], [5.69, 4.735, 17.856], [7.056, 3.082, 18.135], [9.833, 4.875, 19.513], [2.145, 6.637, 23.558], [4.589, 3.125, 23.604], [0.775, 3.136, 22.085], [4.37, 4.779, 19.45], [0.484, 3.118, 19.989], [10.158, 4.885, 21.79], [6.992, 10.035, 18.512], [2.181, 8.383, 21.596], [3.243, 10.159, 19.553], [5.747, 10.299, 20.005], [5.5, 8.491, 18.101], [7.43, 8.384, 21.591], [2.192, 6.333, 17.434], [10.156, 8.386, 21.784], [0.636, 4.857, 17.974], [2.184, 4.887, 21.603], [8.688, 8.385, 23.173], [3.437, 1.378, 23.181], [9.591, 1.397, 19.509], [5.617, 6.566, 19.887], [7.431, 4.893, 21.587], [4.29, 1.391, 19.653], [4.588, 10.127, 23.606], [9.598, 5.026, 14.735], [9.834, 10.135, 23.599], [8.684, 1.385, 23.17], [7.428, 1.386, 21.584], [1.184, 6.992, 15.7], [8.515, 10.164, 19.874], [10.157, 1.388, 21.786], [4.902, 1.378, 21.785], [2.696, 8.336, 17.926], [8.063, 1.197, 17.983], [4.907, 4.881, 21.793], [3.437, 8.377, 23.182], [8.011, 8.264, 18.331], [6.71, 6.678, 18.022], [8.685, 4.885, 23.173], [1.669, 10.189, 18.084], [6.019, 10.131, 22.074], [5.756, 3.077, 19.919], [0.819, 3.802, 12.991], [3.134, 6.431, 19.382], [2.181, 1.39, 21.596], [4.905, 8.379, 21.791], [0.07, 6.72, 19.974], [7.395, 6.636, 23.552], [9.039, 7.755, 14.685], [0.776, 6.636, 22.081], [6.024, 6.631, 22.079], [3.44, 4.878, 23.186], [7.956, 6.14, 14.576], [0.52, 10.102, 19.932], [4.478, 2.604, 15.664], [8.255, 5.566, 18.559], [7.69, 6.841, 12.682], [1.891, 1.141, 13.832], [8.57, 3.169, 19.443], [4.4, 4.758, 15.807], [3.761, 6.646, 16.201], [4.516, 10.358, 16.024], [3.364, 8.768, 15.611], [2.868, 2.961, 13.498], [3.062, 1.429, 17.685], [1.188, 5.692, 13.933], [0.127, 8.657, 15.649], [9.446, 8.216, 12.576], [7.78, 3.521, 16.345], [0.457, 1.433, 18.029], [3.19, 4.523, 17.686], [9.755, 3.167, 15.762], [1.772, 3.111, 18.349], [5.53, 1.439, 17.871], [6.757, 6.502, 16.053], [9.467, 2.129, 13.98]]}, "structure_after_r2SCAN": {"cell_angstrom": [10.5, 10.5, 29.0], "elements": "Si O O Si O O O O O O O O O O Si O O O O Si O Si O Si O O O Si O O Si O Si Si O O O O O Si O O Si Si Si Si Si O O O O O O Si Si O O O Si Si Si Si O O O O O O Si Si O O O O Hf O O Hf Hf O O Hf O O O O O Hf Hf O O Hf Hf O O Hf O O O O O Hf O O O Hf Hf Hf O O Hf O O O Hf O O O O O O O O Hf O Hf Hf Hf Hf O O O O O O O O Hf Hf Hf Hf O O O O O O Sc O O Sc Bi O Sc Sc Sc O O O Bi Sc O O O", "tags": "10011111001101001000000010101101100110010001010000011001001111001111100122122122222111111222112121112121222112121222112211221121211122121222111111111111111111111111", "positions_angstrom": [[5.817, 5.542, 9.975], [6.033, 1.217, 6.428], [3.886, 8.082, 8.744], [4.407, 5.931, 12.565], [0.061, 1.8, 11.396], [0.202, 9.494, 13.452], [0.183, 0.533, 9.239], [5.102, 7.439, 12.56], [4.447, 2.524, 8.155], [1.002, 2.716, 5.391], [2.858, 5.936, 12.861], [5.193, 5.046, 13.694], [8.086, 0.843, 8.114], [1.495, 7.602, 9.866], [3.244, 1.565, 8.684], [6.092, 9.52, 7.96], [0.302, 6.684, 12.186], [9.304, 9.105, 8.163], [6.905, 5.936, 6.157], [1.547, 9.244, 5.995], [5.449, 5.414, 8.407], [9.769, 4.477, 8.624], [0.288, 3.91, 7.524], [2.596, 6.413, 6.118], [7.071, 9.254, 12.066], [10.462, 9.365, 5.716], [8.463, 10.216, 10.372], [6.982, 0.121, 7.13], [0.031, 5.346, 9.788], [4.593, 5.362, 11.022], [2.14, 1.703, 6.006], [6.795, 4.305, 10.333], [6.499, 7.695, 11.804], [4.805, 9.402, 8.931], [7.857, 9.764, 6.062], [7.04, 1.673, 10.923], [2.827, 9.062, 13.499], [8.753, 5.523, 7.934], [1.642, 5.239, 5.52], [4.363, 1.308, 16.271], [5.622, 3.816, 6.255], [9.032, 7.354, 6.099], [8.516, 5.862, 6.37], [10.049, 2.823, 12.523], [4.952, 2.414, 6.604], [1.09, 0.95, 10.52], [9.152, 8.893, 6.528], [4.192, 6.049, 6.098], [2.104, 0.169, 5.454], [2.278, 7.878, 5.413], [9.487, 4.816, 5.509], [2.465, 1.78, 10.1], [1.614, 10.201, 11.391], [5.515, 5.344, 6.771], [2.284, 7.912, 8.495], [5.534, 9.958, 10.317], [2.138, 6.531, 7.673], [2.01, 1.713, 7.642], [9.199, 10.478, 8.968], [1.695, 10.107, 13.049], [0.214, 6.801, 10.53], [7.859, 3.136, 10.592], [3.814, 0.082, 8.522], [1.738, 9.137, 7.599], [8.916, 3.245, 9.328], [8.72, 3.551, 11.903], [6.393, 7.069, 10.287], [1.723, 9.845, 15.799], [6.968, 10.503, 10.905], [0.465, 4.179, 5.934], [3.65, 2.209, 5.656], [2.363, 4.227, 14.916], [7.388, 10.15, 23.179], [2.14, 3.139, 23.196], [9.662, 8.53, 19.186], [2.14, 10.144, 23.184], [4.583, 6.636, 23.246], [4.077, 8.267, 19.166], [6.012, 3.139, 21.705], [9.827, 3.143, 23.242], [7.387, 3.146, 23.173], [0.767, 10.144, 21.713], [9.829, 6.646, 23.236], [3.226, 3.072, 19.45], [9.455, 7.796, 10.522], [-0.021, 8.919, 17.431], [5.658, 4.745, 17.533], [7.029, 3.105, 17.794], [9.823, 4.882, 19.162], [2.14, 6.646, 23.195], [4.584, 3.134, 23.24], [0.769, 3.146, 21.722], [4.348, 4.781, 19.146], [0.476, 3.125, 19.632], [10.153, 4.894, 21.427], [6.991, 10.043, 18.144], [2.176, 8.392, 21.233], [3.241, 10.172, 19.222], [5.756, 10.315, 19.642], [5.483, 8.5, 17.764], [7.424, 8.394, 21.228], [2.186, 6.329, 17.149], [10.151, 8.395, 21.421], [0.621, 4.847, 17.632], [2.179, 4.896, 21.24], [8.682, 8.394, 22.81], [3.432, 1.387, 22.818], [9.583, 1.403, 19.15], [5.616, 6.572, 19.555], [7.426, 4.902, 21.224], [4.292, 1.394, 19.301], [4.583, 10.136, 23.243], [9.644, 5.01, 14.565], [9.829, 10.144, 23.236], [8.679, 1.394, 22.807], [7.423, 1.395, 21.221], [1.179, 6.991, 15.467], [8.492, 10.185, 19.508], [10.152, 1.397, 21.423], [4.896, 1.387, 21.421], [2.672, 8.33, 17.63], [8.063, 1.222, 17.61], [4.901, 4.89, 21.43], [3.432, 8.386, 22.818], [7.995, 8.257, 18.013], [6.691, 6.689, 17.708], [8.679, 4.894, 22.81], [1.67, 10.197, 17.755], [6.014, 10.14, 21.71], [5.76, 3.088, 19.569], [0.827, 3.786, 12.807], [3.136, 6.439, 19.091], [2.176, 1.399, 21.233], [4.9, 8.388, 21.428], [0.064, 6.73, 19.606], [7.389, 6.645, 23.189], [9.016, 7.717, 14.502], [0.77, 6.645, 21.718], [6.018, 6.64, 21.715], [3.435, 4.887, 22.823], [7.966, 6.077, 14.374], [0.502, 10.117, 19.595], [4.454, 2.58, 15.308], [8.238, 5.553, 18.203], [7.662, 6.814, 12.527], [1.93, 1.118, 13.628], [8.572, 3.178, 19.069], [4.418, 4.744, 15.582], [3.766, 6.631, 15.946], [4.529, 10.336, 15.707], [3.384, 8.722, 15.328], [2.882, 2.953, 13.308], [3.062, 1.428, 17.339], [1.15, 5.665, 13.778], [0.107, 8.647, 15.393], [9.375, 8.259, 12.421], [7.675, 3.603, 15.98], [0.463, 1.436, 17.687], [3.18, 4.523, 17.413], [9.696, 3.167, 15.6], [1.776, 3.11, 17.999], [5.522, 1.466, 17.516], [6.705, 6.52, 15.755], [9.506, 2.08, 13.85]]}, "run_times": ["melt and quench of 2 cells with the learned potential PET-MAD, 64 runs (164 atoms): 3,296 to 5,388 s each on 4 vCPUs (AMD EPYC).", "r²SCAN relaxation, 126 runs (164 atoms): 92 to 1,962 s each on 16 vCPUs (AMD EPYC, Intel Xeon).", "HSE06 single point, 4 runs (164 atoms): 405 to 858 s each on 16 vCPUs (AMD EPYC, Intel Xeon)."]}